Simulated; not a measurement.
{"formula": "Rb2PaW3O12", "space_group": "R-3m", "property": "optical response and colour of a metal", "method": {"name": "r²SCAN", "program": "dft", "known_error": "In our tests on 21 metals, its reflectance near 633 nm missed the measured one by 4 percentage points in the median, but by 19 to 28 in copper, TiN and AuAl₂, and in an earlier test by 38 in VN."}, "notes": ["The spectrum is that of independent particles, without local fields or spin–orbit coupling. The free electrons' damping isn't calculated, but taken as 0.1 eV. The transitions between bands are smeared by 0.1 eV, and their lifetimes, which would smooth peaks and dips, are left out.", "A reflectance is a flat surface's at normal incidence, and the colour is that of its mirror reflection in daylight. They and ε are means over polarisations. The film is free-standing and has that mean ε, and the sunlight is AM1.5G. The sphere is far smaller than the wavelength, and a value for a range is a mean over photon energy.", "Correlation, which makes the electrons of a narrow f band heavier, is left out, so the real plasma energies are probably lower. r²SCAN misplaces the f levels of Pa, so the transitions from or to them are unreliable.", "The lowest plasmon is taken as the first energy at which ε₁ rises through zero with an ε₂ under 2, or under 5 if that zero is sharp. The strongest peak of energy loss can lie far higher.", "The remaining notes are on the crystal's structure and ground state.", "Few compounds of Pa have been made, so a missing competing phase is likelier than usual."], "structure": {"cell": {"a": 7.341, "c": 18.838}, "sites": [["Rb", "6c", 0, 0, 0.373], ["Pa", "3a", 0, 0, 0], ["W", "9d", 0.5, 0, 0.5], ["O", "18h", 0.1222, 0.8778, 0.1787], ["O", "18h", 0.1405, 0.8595, 0.934]], "relaxed_in": "r²SCAN", "starting_structure": "a calculated one from the Alexandria database"}, "values": {"unscreened_plasma_energy_of_free_electrons_eV": 1.85, "least_unscreened_plasma_energy_over_polarisations_eV": 1.73, "polarisation_of_plasmon_and_onset": "along c", "lowest_plasmon_eV": 0.98, "interband_onset_eV": null, "width_of_clear_window_above_plasmon_eV": 2.55, "reflectance_percent": {"450 nm": 17, "550 nm": 13, "633 nm": 12, "650 nm": 11}, "permittivity_at_633_nm": {"ε1": 4.2, "ε2": 0.11}, "interband_ε2": {"0.5 eV": 0.33, "0.75 eV": 0.1, "1 eV": 0.12, "1.25 eV": 0.14, "1.5 eV": 0.18, "2 eV": 0.06, "3 eV": 0.23, "5 eV": 4.5}, "colour_CIELAB": {"L*": 43, "a*": 0, "b*": -7, "C*": 7}, "sunlight_absorbed_by_an_opaque_piece_percent": 82, "daylight_through_a_10_nm_film_percent": 95, "width_of_hyperbolic_range_eV": 0.0, "absorption_of_a_small_sphere_in_water_um2_per_um3": {"400 to 700 nm": 0.39, "700 to 1350 nm": 1.4}, "mean_interband_ε2_from_800_to_2500_nm": 0.14}, "ground_state": {"method": "r²SCAN", "program": "dft", "energy_above_hull_meV_per_atom": 46, "magnetic_order": "none"}, "notes_on_the_results": {"notes": ["The free electrons' plasma energy is 1.85 eV (1.7 across c and 2.1 along c). The plasmon is given for light polarised along c, where the crystal conducts best. With the transitions between bands, the lowest plasmon lies at 0.98 eV, where that polarisation's ε₁ rises through zero and ε₂, with the free electrons' part, is 0.49. By axis, the lowest plasmons are: 0.87 eV across c and 0.98 eV along c.", "Up to 8 eV, the mean ε₂ of the transitions between bands has a local peak of 11 at 4.4 eV. For light polarised along c, the ε₂ of the transitions between bands is already over 1 at 0.3 eV, the lowest energy that is looked at, so no onset is given. But it falls under 1 higher up. Counting only energies below 5 eV, it stays there longest from 0.40 eV, and that stretch ends at 3.52 eV. It stays under 1 from the plasmon up to 3.52 eV, which is a clear window of 2.55 eV.", "Between 0.5 and 5 eV, a small sphere of it in water absorbs with its most prominent peak at 0.68 eV, where its cross-section for each volume is 50 μm² per μm³ and ε is −3.3 + 1.1i for the polarisation that absorbs most. By 5 eV that cross-section has risen further, to 80. The sphere's plasmon needs ε₁ near −3.5 and a small ε₂.", "From 4.54 eV to 5.42 eV, ε₁ is negative for one polarisation and positive for another, and that is the widest of several such stretches. But to count as hyperbolic it has to be larger in size than ε₂ in both, and no such range is 0.05 eV wide. Within that stretch it comes nearest at 4.88 eV, where ε is −1.9 + 5.2i across c and 2.1 + 5.3i along c.", "The remaining notes are on the crystal's structure and ground state.", "The ground state's Fermi level lies about 0.2 eV above a gap of about 2.5 eV, with 1 electron between them for every 18 atoms."]}, "run_times": {"this_property": ["r²SCAN single point with independent-particle optics (18 atoms, 6×6×6 k-mesh, 190 bands, k·p interpolation between the k-points): 2.8 min on 4 vCPUs (Intel Xeon)."]}}